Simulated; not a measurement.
{"formula": "GaAlAs2", "space_group": "R3m", "property": "point defect", "of": {"defect": "Si on Ga's site"}, "method": {"name": "HSE06 supercell at one k-point, with the atoms held where r²SCAN left them after a search in PBEsol, and corrected for its size", "program": "VASP 6.6.1, with our DFT code for the band gap and the permittivities, and pydefect 0.10.1 for the correction", "known_error": "Twenty donors' levels were 0.13 eV from measured ones on average, but the eight deeper than 0.1 eV were 0.3 off and the worst 1.2."}, "notes": ["Charges from +1 to −1 were calculated, in a supercell of 48 atoms whose images lie 10.6 Å apart. There, at one mean-value k-point, away from Γ, VASP relaxed nine defect structures with PBEsol, and then, with r²SCAN, the best at each charge that the defect held. A relaxation stops, often at its first step in the second functional, once it is predicted to gain under 4 meV more in the first or 8 meV in the second, and that gain is counted. One that runs out of steps may have up to 50 meV left. The size correction (after Kumagai and Oba) uses a static permittivity of 11.7 to 11.8 by axis.", "Only the nearest neighbours are listed, so longer bonds may be left out.", "A shallow level's depth isn't the hybrid's own, since the model takes its mass and permittivity from the study in r²SCAN.", "The remaining notes are on the crystal's structure and ground state.", "The gap in r²SCAN is typically 20 to 30% too narrow, by our tests."], "caution": "Some of these results are doubtful; see the notes after them.", "values": {"host_band_gap_eV": 1.72, "stable_charges": [1, 0], "transition_levels": [{"charges": "+1/0", "above_valence_band_eV": 1.7, "below_conduction_band_eV": 0.01, "kind": "shallow donor"}]}, "structure": {"cell": {"a": 4.012, "c": 19.652}, "sites": [["Ga", "3a", 0, 0, 0], ["Al", "3a", 0, 0, 0.4995], ["As", "3a", 0, 0, 0.125], ["As", "3a", 0, 0, 0.6247]], "relaxed_in": "r²SCAN", "starting_structure": "a calculated one from the Materials Project"}, "ground_state": {"method": "r²SCAN", "program": "our DFT code", "energy_above_hull_meV_per_atom": 3, "magnetic_order": "none"}, "notes_on_the_results": {"notes": ["VASP then ran HSE06 on three of the defect's structures and on the perfect cell, with the atoms held. Those are the states that were stable in r²SCAN or might become so, and the hybrid hasn't tested any other charge. The valence-band top is the perfect cell's highest level, moved by r²SCAN's step from its k-point to the true top, and the gap of 1.7 eV is HSE06's by our DFT code.", "As the Fermi level rises through the gap, the defect's charge goes from +1 to 0. (+1/0) is shallow: no deeper state of its electron was found, and a hydrogen-like model with a calculated band mass of 0.11 free-electron masses binds it by roughly 0.011 eV. No negative state was found to be stable in the gap (though the crossing (+1/−1) lies only 0.26 eV inside the conduction band).", "Counting from the valence-band top, the study from r²SCAN's energies, in the same gap, has (+1/0) shallow, about 0.011 eV from the conduction-band bottom by a hydrogen-like model.", "At a charge of +1, it has 4 As at 2.40 Å, where Ga had 4 As at 2.46 Å.", "In HSE06 some of the charge is in a band at a charge of 0, so that state is left out.", "These further numbers aren't settled. A state at a charge of 0 isn't counted, since some of the charge is in a band. If it is counted, then by HSE06's own states, at +1, 0 and −1, (+1/0) lies 0.30 eV inside the conduction band. The energy of so spread an electron depends on the cell. At its one k-point, the perfect crystal's lowest empty level lies 0.74 eV above the conduction-band bottom, and the electron gains up to 0.12 eV by exchange with itself."]}, "run_times": {"this_property": ["Our DFT code, r²SCAN single point (4 atoms, 108 k-points): 4 s on 4 vCPUs (AMD EPYC).", "Our DFT code, HSE06 single point with band energies (4 atoms, 196 k-points, bands at 1 k-point): 27 s on 16 vCPUs (AMD EPYC).", "Our DFT code, r²SCAN single point with band energies (4 atoms, 196 k-points, bands at 4 k-points): 8 s on 4 vCPUs (AMD EPYC).", "Our DFT code, r²SCAN DFPT Γ-point phonons, permittivity and Born charges with their ground state (4 atoms, 256 k-points, 864-point k-mesh for the density and further k-points of its own for the field's response): 47 s on 4 vCPUs (AMD EPYC 9R45).", "pydefect, finite-size charge corrections, 10 runs: 2 to 3 s each on 4 vCPUs, summing to 26 s.", "Its runs, timed or not, include those on the perfect crystal, and the semilocal search for the defect's structures."]}}